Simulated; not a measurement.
{"formula": "U3F12·H2O", "space_group": "Cm", "property": "magnetic ordering temperature, exchange couplings and magnons", "method": {"name": "r²SCAN+U (U = 1 eV on uranium) fit to collinear orders' energies, with a classical Monte Carlo", "program": "The DFT code and UppASD 6.0.2", "known_error": "Our tests had too few crystals with such spins to give its error."}, "notes": ["These values belong to the calculated collinear order, which may well not be the real one, and another order would have others.", "The couplings are from the energies of collinear orders, with the relaxed crystal held. 22 runs were made, in cells of up to 72 atoms. The k-meshes have 12 to 27 points.", "The Curie–Weiss temperature is much rougher than an ordering temperature, and can have the wrong sign where couplings compete.", "With the same couplings, quantum spins S would have mean-field and Curie–Weiss temperatures (S + 1)/S times as large as these classical ones.", "With a U the couplings and magnons may still be too strong. Classical spins order too low, which can hide that in the temperature.", "An element's sites are numbered as they come in the structure.", "The remaining notes are on the crystal's structure and ground state.", "The ground state's moments on uranium are the spins alone, without the orbital moments that spin–orbit coupling brings. The real moments on uranium, and their order, may be quite different, or they may vanish.", "In our tests on UO₂, CeO₂ and CeF₃, the gap in r²SCAN+U was about 1 to 3 eV too narrow (against the measured gaps in Chen and Kaltsoyannis, J. Phys. Chem. C 126, 11426, 2022; Lukens et al., Chemical Science, 2023; and Itoh et al., Journal of Luminescence, 2009).", "With spin–orbit coupling a gap in r²SCAN+U is usually too narrow, so it needn't be nearer the real one than the gap without.", "r²SCAN+U can choose the wrong magnetic order, or give one to a crystal that really has none."], "caution": "Some of these results are doubtful; see the notes after them.", "values": {"curie_temperature_K": null}, "structure": {"cell": {"a": 12.227, "b": 11.832, "c": 8.546, "beta": 128.94}, "sites": [["U", "2a", 0, 0, 0], ["U", "2a", 0.3757, 0, 0.6792], ["U", "4b", 0.1053, 0.3108, 0.5127], ["U", "4b", 0.2383, 0.3282, 0.1197], ["O", "2a", 0.0134, 0, 0.7247], ["O", "2a", 0.3279, 0, 0.9234], ["H", "4b", 0.3461, 0.0659, 1.0044], ["H", "4b", 0.4919, 0.4345, 0.6411], ["F", "2a", 0.1908, 0, 0.336], ["F", "2a", 0.5866, 0, 0.4375], ["F", "2a", 0.6615, 0, 0.9022], ["F", "2a", 0.7676, 0, 0.266], ["F", "4b", 0.0074, 0.3632, 0.9274], ["F", "4b", 0.1263, 0.1513, 0.0501], ["F", "4b", 0.1805, 0.3063, 0.3321], ["F", "4b", 0.1763, 0.2644, 0.8279], ["F", "4b", 0.2303, 0.1468, 0.6053], ["F", "4b", 0.3224, 0.3836, 0.7483], ["F", "4b", 0.3949, 0.1759, 0.1981], ["F", "4b", 0.4229, 0.3868, 0.131], ["F", "4b", 0.449, 0.1157, 0.5538], ["F", "4b", 0.4506, 0.328, 0.4542]], "relaxed_in": "r²SCAN+U (U = 1 eV on uranium)", "starting_structure": "a measured one from the Crystallography Open Database"}, "ground_state": {"method": "r²SCAN+U", "program": "dft", "energy_above_hull_meV_per_atom": 0, "magnetic_order": "ferromagnetic", "kind_of_order_is_decided_in_this_method": false}, "notes_on_the_results": {"notes": ["Because of the f moments of U, none of the figures below is given as a value.", "They are fitted to E = −Σ J e·e over pairs of unit vectors, so a positive J favours parallel spins. There are 16 couplings, out to 6.2 Å, which take in those of longer bonds. Of the couplings, 2 are too small to tell from none, and taken as none. The fit misses the energies by 0.00 meV per spin, where those energies span 1.5 meV per spin. The spins are U1 2.0, U2 2.0, U3 2.0 and U4 2.0 μB, by the orders' net moments. Spin–orbit coupling is left out, and the functional describes the f moments of U badly, so what follows may be far from the truth.", "The chief couplings in meV, each with the first atom's number of such neighbours: U3–U4 +0.36 (1 at 3.90 Å), +0.23 (1 at 4.36 Å), +0.49 (1 at 4.56 Å); U4–U4 +0.03 (1 at 4.07 Å); U2–U4 +0.21 (2 at 4.12 Å), +0.01 (2 at 5.54 Å); U1–U4 +0.31 (2 at 4.42 Å), +0.19 (2 at 4.57 Å); U2–U3 +0.02 (2 at 4.47 Å), +0.71 (2 at 4.53 Å); U3–U3 −0.34 (1 at 4.48 Å); U1–U3 +0.12 (2 at 4.51 Å), +0.01 (2 at 6.18 Å); U1–U2 −0.36 (1 at 4.61 Å).", "All of one atom's couplings add up to: U1 +0.92, U2 +1.53, U3 +1.60, U4 +1.84 meV.", "This order isn't quite stable in the model, but cooling it in UppASD finds nothing that is lower by a thousandth of its energy.", "In a classical Monte Carlo (UppASD) it orders at 3.2 K, against 6.3 K in mean field. In one direction its order has next to no stiffness, since its layers or chains are hardly coupled or since couplings cancel, and a lone layer or chain of such spins never quite orders. So the Monte Carlo's figure is only an estimate: the temperature at which the order spreads across the finite sample that was simulated, or across one of its layers. Whether and where the real crystal orders would depend on its anisotropy and on quantum fluctuations, which are left out. The Curie–Weiss temperature is +6.0 K for these classical spins.", "Since this order isn't stable in the model, it has no magnons.", "The remaining notes are on the crystal's structure and ground state.", "The magnetic order is undecided, since the lowest states are too close to rank with confidence.", "The gap depends on the order: in r²SCAN+U and on the same k-points, another state, with a net moment of 4.0 μB per formula unit, has a gap that is 0.06 eV wider.", "The ground state's band edges weren't searched for again with spin–orbit coupling, so its gap with that may be too wide."]}, "run_times": {"this_property": ["r²SCAN+U single point, 22 runs (spin-polarised): from 71 s (36 atoms, 3×3×3 k-mesh) to 5.3 min (72 atoms, 12 k-points) on 16 vCPUs (AMD EPYC), summing to 61 min.", "UppASD, classical Heisenberg Monte Carlo temperature scan with the model's ground state (6 spins and 25 couplings per cell, supercells of some thousands of spins): 38 s on 16 vCPUs (AMD EPYC).", "Together these used 16 vCPU-hours."]}}